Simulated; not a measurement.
{"formula": "V2RuRh", "space_group": "C2/m", "property": "orbital make-up of the electronic states", "method": {"name": "r²SCAN, with Löwdin's projections of the states", "program": "our DFT code", "known_error": "In our tests on 61 crystals, our DFT code and VASP agreed within 0.05 eV on a centre and 1 point on a share nine times in ten, but another choice of orbitals often changes a share by 10 to 60% of itself, and typically moves a centre by 0.1 eV, or by 0.3 for an early metal's d and 0.7 for a metal's p."}, "notes": ["Our DFT code projects the states on free atoms' orbitals, made orthogonal by Löwdin's method, and our own script averages over energy, so counts and shares are approximate.", "A shell's centre is the mean energy of the middle 80% of its filled states, over all its element's atoms, and its marks are the means around their 10% and 90% points. Its count includes its share of the bonds, so a formally empty shell has one too.", "Energies are from the Fermi level, and states are counted down to −12 eV, or −17 for V 3d. A shell may have gaps between its marks, so its centre is a mean and needn't be a level. Weight in a distant band can pull a mark far out, and the centre too.", "Densities of states are of both spins, and are converged to about 5%, except beside narrow peaks and in dips. Those at the Fermi level are averaged over about 0.1 eV, so beside a steep edge they take in its tail.", "The rest of the states lies in shells that aren't named, such as most elements' outer s, or in no orbital, as between the atoms. Most metals' empty p shells aren't projected on, so their neighbours' counts and shares take in part of that weight.", "The remaining notes are on the crystal's structure and ground state.", "r²SCAN can give a metal moments that are too large, or that the real one lacks, and can choose the wrong order."], "structure": {"cell": {"a": 8.77, "b": 5.661, "c": 4.376, "beta": 97.27}, "sites": [["V", "8j", 0.1073, 0.246, 0.2152], ["Ru", "4i", 0.1407, 0, 0.7224], ["Rh", "4i", 0.3598, 0, 0.2842]], "relaxed_in": "r²SCAN", "starting_structure": "a calculated one from the Alexandria database"}, "values": {"filled_shells": {"V 3d": {"electrons_per_atom": 3.8, "centre_eV": -2.25, "lower_mark_eV": -4.6, "upper_mark_eV": -0.4}, "Ru 4d": {"electrons_per_atom": 7.3, "centre_eV": -2.88, "lower_mark_eV": -4.8, "upper_mark_eV": -1.0}, "Rh 4d": {"electrons_per_atom": 8.2, "centre_eV": -3.38, "lower_mark_eV": -4.9, "upper_mark_eV": -1.3}}, "states_at_the_fermi_level_per_eV_per_atom": 0.44, "mean_states_per_eV_per_atom_in_ranges_from_the_fermi_level": {"−1.5 to 0 eV": 0.97, "−0.3 to 0 eV": 0.71, "0 to 0.3 eV": 0.34, "0 to 1.5 eV": 1.29}, "shares_at_the_fermi_level_percent": {"V 3d": 60, "Ru 4d": 13, "Rh 4d": 11, "the rest": 15}, "states_at_the_fermi_level_per_eV_per_atom_of_its_element": {"V 3d": 0.54, "Ru 4d": 0.24, "Rh 4d": 0.19}}, "ground_state": {"method": "r²SCAN", "program": "our DFT code", "energy_above_hull_meV_per_atom": 5, "magnetic_order": "antiferromagnetic"}, "notes_on_the_results": {"notes": ["Within 1.5 eV of the Fermi level the density of states, per eV and atom and averaged over about 0.1 eV, is highest (2.05) at +1.30 eV. Within 1.5 eV of the Fermi level it is lowest (0.32) at +0.15 eV."]}, "run_times": {"this_property": ["Our DFT code, r²SCAN single point with density of states (16 atoms, 8×8×8 k-mesh, 14×14×14 k-mesh for the density of states, spin-polarised): 4.4 min on 16 vCPUs (AMD EPYC)."]}}